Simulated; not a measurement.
{"formula": "RhO2", "space_group": "P4_2/mnm", "property": "Bader charges", "method": {"name": "r²SCAN, with Bader's analysis of the density", "program": "our DFT code", "known_error": "In our tests on over 100 crystals, our DFT code's and VASP's mean charges of an element differed by 0.01 e in the median, and by about 0.3 e at most, in perchlorates, where our DFT code's match a calculation with all the electrons."}, "notes": ["A Bader charge is not an oxidation state: in a salt it's usually smaller, and in an alloy it also counts how the atoms share the space.", "Our own script averages the atoms' charges, and gives any maximum of the density on a bond between two like atoms of a non-metal or metalloid to those atoms.", "Electrons between the atoms, as in an electride, count as an atom's unless the density has a maximum there.", "The remaining notes are on the crystal's structure and ground state.", "Without a U, r²SCAN can turn an insulating oxide or halide with moments into a metal.", "r²SCAN can give a metal moments that are too large, or that the real one lacks, and can choose the wrong order."], "caution": "The crystal's structure or ground state is in some doubt; see the notes after the results.", "structure": {"cell": {"a": 4.495, "c": 3.089}, "sites": [["Rh", "2a", 0, 0, 0], ["O", "4f", 0.3063, 0.3063, 0]], "relaxed_in": "r²SCAN", "starting_structure": "a measured one from the Crystallography Open Database"}, "values": {"mean_charges_e": {"Rh": 1.71, "O": -0.85}, "mean_basin_volumes_Å3": {"Rh": 10.7, "O": 10.2}}, "ground_state": {"method": "r²SCAN", "program": "our DFT code", "energy_above_hull_meV_per_atom": 0, "magnetic_order": "ferromagnetic", "kind_of_order_is_decided_in_this_method": false}, "notes_on_the_results": {"notes": ["The remaining notes are on the crystal's structure and ground state.", "The magnetic order is undecided, since the lowest states are too close to rank with confidence.", "The ground state leaves out spin–orbit coupling, which is strong on Rh, and can change or remove the moments, and with them the order and any gap."]}, "run_times": {"this_property": ["Our DFT code, r²SCAN single point with Bader charges (6 atoms, 1,408 k-points, spin-polarised): 12 s on 4 vCPUs (AMD EPYC)."]}}